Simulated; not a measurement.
{"formula": "YAmN2", "space_group": "R-3m", "property": "band gap", "method": {"name": "HSE06, without phonons or spin–orbit coupling", "program": "dft"}, "notes": ["HSE06 exaggerates a metal's splitting of the spins, and can make a half-metal of one that really has no such gap, or no moments.", "The calculation keeps the crystal's symmetry, so it could miss a gap that needs orbitals or charges to order, or atoms to pair.", "The remaining notes are on the crystal's structure and ground state.", "Nearly all the compounds of Am from which the hull is built are copies of like elements' compounds, so a missing competing phase is likelier than usual.", "A partly filled 5f shell has several states in r²SCAN, and a calculation can end in one that is up to 0.1 eV per atom above the lowest, with another gap and another ranking of the magnetic orders. In our tests, r²SCAN's volumes for metals with moments on americium ran from 4 to 15% too large. In our tests against measurement, r²SCAN bound trivalent americium too weakly, by about 0.8 eV for each Am atom, and tetravalent by 0.4. So it can make americium divalent where it really isn't.", "The ground state's moments on americium are the spins alone, without the orbital moments that spin–orbit coupling brings. In trivalent americium, the usual kind, the orbital moment cancels the spin, so americium may really have no moment.", "DFT can miss strong correlation in the 5f bands of americium, so the real states at the Fermi level may be quite different.", "r²SCAN can give a metal moments that are too large, or that the real one lacks, and can choose the wrong order."], "caution": "Some of these results are doubtful; see the notes after them.", "structure": {"cell": {"a": 3.495, "c": 17.14}, "sites": [["Y", "3a", 0, 0, 0], ["Am", "3b", 0, 0, 0.5], ["N", "6c", 0, 0, 0.2508]], "relaxed_in": "r²SCAN", "starting_structure": "a guess, made by putting other elements into another crystal's structure, with its cell estimated from like compounds, by learned potentials and a fit to DFT's volumes"}, "values": {"band_gap_eV": 0.0, "gap_of_one_spin_eV": 1.92}, "ground_state": {"method": "r²SCAN", "program": "dft", "energy_above_hull_meV_per_atom": 29, "band_gap_eV": 0.0, "band_gap_with_spin_orbit_eV": 0.0, "magnetic_order": "ferromagnetic"}, "notes_on_the_results": {"notes": ["It is a half-metal in HSE06: the minority spin has a gap of 1.92 eV, with the Fermi level about 1.6 eV above the gap's lower edge.", "HSE06's state is the lower of two that were found with the d or f orbitals filled differently, by 86 meV per atom.", "In r²SCAN it isn't a half-metal.", "The remaining notes are on the crystal's structure and ground state.", "Spin–orbit coupling takes the ground state's density of states at the Fermi level from 0.49 to 0.63 per eV per atom."], "on_the_method": {"known_error": "In our tests HSE06 and r²SCAN disagreed on which magnets are half-metals, as on Co₂MnSi and Co₂FeSi, and we have no test of one spin's gap against measurement."}}, "run_times": {"this_property": ["HSE06 single point with band energies, 4 runs (4 atoms, 256 k-points, bands at 4 k-points, spin-polarised): 39 s to 10 min each on 16 vCPUs, summing to 15 min.", "PBEsol+U single point, 5 runs (4 atoms, 49 k-points, spin-polarised): 4 to 8 s each on 4 vCPUs (Intel Xeon), summing to 27 s.", "PBEsol+U search for the lowest filling of the orbitals (4 atoms, 49 k-points, spin-polarised, light settings): 10 s on 4 vCPUs (Intel Xeon).", "Together these used 4.0 vCPU-hours."]}}